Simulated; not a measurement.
{"material": "amorphous SiO₂/largely crystalline HfO₂ with an oxide layer of 75% Sm and 25% Al", "family": "dipole layers between amorphous silica and largely crystalline hafnia", "design": {"dopant": "Sm", "codopant": "Al", "share": 25}, "added_cations_1e14_per_cm2": {"Al": 1.81, "Sm": 5.44}, "method": "Learned potentials made this structure. NEP89 quenched the two films, and PET-MAD relaxed them, and then, with every mass set to 25 u, melted the middle of the stack at 5000 K, held it at 3200 K for 4.5 ps, cooled it to 1400 K in 9 ps and then to 100 K, and relaxed it. r²SCAN in our DFT code at 500 eV (PAW, Γ point, dipole correction) then relaxed it for up to 12 steps, towards 0.12 eV/Å. Atoms tagged 0 stayed where the potentials put them, and those tagged 2 moved as one body. The undoped stacks' and crystalline oxides' values were calculated beforehand in our DFT code, with the same PAW files. A threshold shift is the vacuum step of a blank, which is the same stack with a layer of HfO₂, less this stack's. The learned potential is poor for open 4f shells, so it melted Y in place of Sm, and only the DFT relaxation tells the two apart. There Sm is trivalent, with its 4f electrons held in the core, so their levels are left out of the gap.", "check_against_measurements": "This method missed its check: for six elements, differences between mean shifts were 0.32 V off, where 0.25 was allowed and predicting no change gives 0.44. That supports a large change's direction, and not its size. The other quantities are unchecked. Measured with Al alone, in other stacks: +40 mV for each 10¹⁴/cm² (Suarez-Segovia et al., IEEE Electron Device Letters), and +0.12 V for 0.56 nm of its oxide (Zheng et al., IEEE Transactions on Electron Devices, 2022). No measured shift was compared for Sm.", "limits": "There is no silicon channel, gate metal or fixed charge, and the layer was put at the interface by hand. The potentials have no explicit long-range electrostatics. PET-MAD's energies favour large dipoles more than r²SCAN's do, so it probably exaggerates differences between layers. The slab's free faces can set its gap. The melt's height is fixed by an assumed volume for each oxide, which the added thickness mostly repeats.", "note": "This is one small glass. Its step scatters from glass to glass by 0.6 to 1.2 V, depending on the layer, so only the mean of many is a prediction. A state's shares are as our DFT code divides it among the atoms, and another division would give other shares.", "caution": "Some of these results are doubtful; see the notes after them.", "zero_of_the_shifts": "The blank only adds HfO₂ to HfO₂, which should shift nothing, yet its vacuum step lies 0.26 ± 0.05 V from that of the stack with no layer, for an unknown cause. So the zero of these shifts is unsure by about that much, and those from the blank were mostly more negative than the measured ones.", "threshold_shift_of_all_cells_V": {"mean": -0.41, "standard_error": 0.08, "cells": 128, "mean_from_the_stack_with_no_layer": -0.145}, "r2SCAN": {"vacuum_step_hafnia_less_silica_eV": -1.739, "slab_gap_eV": 3.914, "highest_filled_state_shares": {"O": 0.94, "Si": 0.03, "Hf": 0.0, "Al": 0.0, "Sm": 0.02}, "lowest_empty_state_shares": {"O": 0.39, "Si": 0.0, "Hf": 0.61, "Al": 0.0, "Sm": 0.0}, "threshold_shift_V": 0.569, "largest_force_left_eV_per_angstrom": 0.097, "dopants": {"Al": {"effective_coordination_number": 3.9, "oxygen_bond_angstrom": 1.768, "share_of_its_oxygens_on_Si": 0.0, "share_of_its_oxygens_on_Hf": 0.83}, "Sm": {"effective_coordination_number": 5.23, "oxygen_bond_angstrom": 2.324, "share_of_its_oxygens_on_Si": 0.39, "share_of_its_oxygens_on_Hf": 0.74}}, "Si_O_Si_bridges": 41, "oxygens_on_one_Si": 15, "O_O_bonds": 0}, "structure_from_the_learned_potentials": {"cell_angstrom": [10.5, 10.5, 29.0], "elements": "O O O O O Si Si O O O O O O O Si O O Si O O O Si Si Si Si O O Si O O O Si O Si O O O O O O O Si O O O Si O Si O O Si Si O O Si O Si O O Si Si O O O Si O Si O O Si O Si Hf Hf Hf Hf Hf O O O O Hf O O Hf O Hf Hf Hf O O O O Hf O Hf O O O O O O O O O O O O O O O Hf Hf O Hf O Hf O O O Hf O Hf O O O O Hf O Hf O Hf Hf Hf O O O O O O O O O Hf O O O O O O Al Sm Sm O O Al Sm O Sm Sm O Sm O O", "tags": "11101111001111100001111010001011000001101101100001000001001011000110000121212121212221212211122211122221221121121221221211112211111121221221221111111111111111111111", "positions_angstrom": [[5.76, 8.45, 14.404], [2.532, 7.367, 10.399], [2.438, 4.54, 9.908], [6.349, 4.383, 5.735], [6.804, 8.856, 9.358], [3.155, 10.0, 17.118], [2.61, 2.724, 10.869], [5.156, 5.512, 11.02], [3.03, 7.819, 6.087], [0.044, 4.913, 8.465], [10.392, 0.404, 9.781], [5.683, 5.6, 15.004], [7.672, 10.291, 11.286], [10.144, 6.574, 11.617], [0.063, 9.345, 16.46], [4.617, 9.996, 6.255], [5.6, 1.878, 5.741], [1.66, 4.864, 8.522], [2.139, 3.711, 7.489], [3.044, 3.745, 12.12], [7.637, 7.654, 11.628], [8.61, 6.336, 11.993], [2.518, 8.711, 9.464], [7.954, 4.515, 5.999], [6.497, 5.048, 10.218], [3.749, 8.804, 8.436], [10.024, 2.492, 7.421], [2.183, 3.877, 5.868], [6.276, 3.424, 9.874], [4.959, 3.397, 7.814], [10.069, 0.282, 16.003], [10.135, 1.811, 10.516], [3.728, 3.622, 5.438], [8.817, 10.15, 6.135], [9.662, 0.844, 5.403], [1.021, 2.878, 5.273], [1.15, 9.013, 8.434], [0.985, 5.556, 17.137], [6.571, 6.211, 9.061], [2.187, 6.271, 7.926], [1.044, 2.616, 10.446], [2.94, 10.308, 12.093], [5.723, 0.973, 8.214], [9.336, 8.601, 9.906], [2.9, 9.89, 10.524], [6.803, 7.678, 8.286], [1.872, 5.429, 5.46], [10.202, 9.527, 8.918], [5.679, 7.827, 7.117], [4.319, 0.146, 12.984], [5.149, 3.364, 6.186], [10.038, 2.383, 5.793], [9.385, 9.998, 7.636], [8.171, 4.303, 7.614], [5.798, 0.552, 6.632], [2.44, 1.392, 11.994], [9.48, 3.697, 8.362], [8.848, 3.365, 5.253], [9.541, 1.448, 12.019], [4.233, 8.568, 6.922], [7.872, 8.855, 10.582], [9.164, 2.889, 9.745], [7.244, 10.468, 6.252], [8.555, 5.945, 5.482], [9.135, 7.288, 6.202], [3.892, 2.216, 9.946], [5.251, 2.413, 9.033], [8.223, 7.359, 7.561], [0.26, 7.228, 6.379], [1.817, 6.752, 6.415], [8.934, 8.699, 5.4], [8.546, 0.254, 12.588], [0.887, 1.411, 23.311], [4.858, 4.683, 19.564], [3.481, 3.161, 22.226], [0.048, 8.58, 19.688], [8.73, 6.661, 22.203], [3.572, 3.196, 20.127], [2.365, 4.91, 21.93], [7.041, 10.256, 16.256], [7.61, 4.912, 21.918], [5.541, 0.047, 14.673], [4.852, 3.165, 23.7], [7.294, 10.155, 23.736], [6.146, 1.41, 23.322], [8.804, 10.088, 20.03], [3.482, 6.663, 22.223], [10.003, 5.426, 15.786], [8.728, 10.161, 22.202], [2.038, 3.159, 23.747], [6.784, 8.195, 18.614], [1.638, 9.34, 16.961], [1.977, 9.368, 12.938], [6.147, 4.911, 23.32], [10.096, 3.161, 23.678], [0.891, 4.908, 23.313], [3.895, 8.732, 17.901], [6.95, 3.242, 16.597], [9.122, 6.827, 19.935], [4.891, 1.417, 21.741], [4.892, 8.411, 21.739], [7.295, 6.661, 23.734], [2.037, 6.661, 23.74], [3.724, 10.086, 20.205], [7.611, 8.41, 21.915], [10.138, 1.414, 21.721], [8.621, 6.388, 13.645], [8.871, 3.102, 20.131], [10.139, 8.415, 21.723], [3.844, 10.239, 15.677], [3.364, 0.9, 17.909], [6.148, 8.408, 23.318], [7.682, 10.104, 18.229], [7.295, 3.162, 23.736], [0.89, 8.412, 23.31], [4.156, 6.677, 19.806], [3.48, 10.164, 22.222], [4.851, 10.164, 23.694], [8.346, 6.668, 16.346], [2.036, 10.162, 23.744], [4.408, 1.396, 19.536], [9.073, 4.8, 17.961], [7.695, 3.358, 18.497], [8.626, 1.493, 18.057], [10.097, 6.662, 23.677], [4.851, 6.663, 23.699], [0.883, 2.897, 19.176], [4.994, 8.633, 19.599], [6.721, 5.241, 18.974], [3.312, 5.766, 11.336], [0.895, 5.893, 14.325], [8.003, 6.595, 18.302], [8.728, 3.162, 22.203], [10.238, 1.445, 19.609], [2.363, 1.413, 21.928], [10.139, 4.909, 21.725], [5.98, 0.045, 19.153], [2.366, 8.415, 21.93], [4.889, 4.916, 21.74], [3.219, 4.078, 15.054], [10.095, 10.167, 23.676], [7.61, 1.41, 21.925], [1.288, 7.068, 19.393], [5.16, 4.02, 15.961], [7.53, 0.761, 13.778], [7.802, 5.134, 11.211], [5.881, 2.836, 19.221], [5.111, 2.134, 14.896], [10.305, 8.19, 15.362], [0.913, 10.325, 19.592], [4.734, 7.015, 14.54], [0.247, 4.924, 19.39], [0.462, 7.868, 13.184], [9.684, 3.583, 15.373], [3.354, 6.907, 15.671], [2.558, 5.664, 14.673], [7.988, 8.13, 14.724], [4.231, 4.801, 17.656], [8.566, 1.796, 15.632], [2.77, 6.699, 17.753], [9.259, 9.413, 13.177], [3.23, 2.287, 13.869], [3.516, 6.383, 13.264], [9.584, 8.856, 17.793]]}, "structure_after_r2SCAN": {"cell_angstrom": [10.5, 10.5, 29.0], "elements": "O O O O O Si Si O O O O O O O Si O O Si O O O Si Si Si Si O O Si O O O Si O Si O O O O O O O Si O O O Si O Si O O Si Si O O Si O Si O O Si Si O O O Si O Si O O Si O Si Hf Hf Hf Hf Hf O O O O Hf O O Hf O Hf Hf Hf O O O O Hf O Hf O O O O O O O O O O O O O O O Hf Hf O Hf O Hf O O O Hf O Hf O O O O Hf O Hf O Hf Hf Hf O O O O O O O O O Hf O O O O O O Al Sm Sm O O Al Sm O Sm Sm O Sm O O", "tags": "11101111001111100001111010001011000001101101100001000001001011000110000121212121212221212211122211122221221121121221221211112211111121221221221111111111111111111111", "positions_angstrom": [[5.599, 8.786, 14.262], [2.467, 7.456, 10.42], [2.472, 4.553, 9.88], [6.349, 4.383, 5.735], [6.787, 8.839, 9.373], [3.061, 10.44, 16.866], [2.616, 2.848, 10.845], [5.151, 5.529, 11.017], [3.03, 7.819, 6.087], [0.044, 4.913, 8.465], [10.393, 0.4, 9.801], [5.587, 5.966, 14.756], [7.698, 10.393, 11.134], [10.121, 6.596, 11.51], [-0.006, 9.672, 16.219], [4.617, 9.996, 6.255], [5.6, 1.878, 5.741], [1.66, 4.864, 8.522], [2.139, 3.711, 7.489], [2.943, 3.883, 12.12], [7.658, 7.753, 11.711], [8.627, 6.358, 11.973], [2.508, 8.768, 9.449], [7.954, 4.515, 5.999], [6.485, 5.057, 10.209], [3.749, 8.804, 8.436], [10.024, 2.492, 7.421], [2.183, 3.877, 5.868], [6.301, 3.437, 9.865], [4.959, 3.397, 7.814], [10.079, 0.609, 15.67], [10.175, 1.855, 10.455], [3.728, 3.622, 5.438], [8.817, 10.15, 6.135], [9.662, 0.844, 5.403], [1.021, 2.878, 5.273], [1.15, 9.013, 8.434], [0.883, 5.948, 16.928], [6.564, 6.214, 9.054], [2.187, 6.271, 7.926], [1.073, 2.651, 10.324], [3.038, 10.495, 11.979], [5.723, 0.973, 8.214], [9.334, 8.597, 9.9], [2.877, 10.009, 10.439], [6.803, 7.678, 8.286], [1.872, 5.429, 5.46], [10.202, 9.527, 8.918], [5.679, 7.827, 7.117], [4.473, 0.359, 12.709], [5.149, 3.364, 6.186], [10.038, 2.383, 5.793], [9.385, 9.998, 7.636], [8.171, 4.303, 7.614], [5.798, 0.552, 6.632], [2.423, 1.53, 11.96], [9.48, 3.697, 8.362], [8.848, 3.365, 5.253], [9.564, 1.603, 11.97], [4.233, 8.568, 6.922], [7.879, 8.894, 10.567], [9.149, 2.901, 9.732], [7.244, 10.468, 6.252], [8.555, 5.945, 5.482], [9.135, 7.288, 6.202], [3.916, 2.285, 9.968], [5.263, 2.424, 9.038], [8.223, 7.359, 7.561], [0.26, 7.228, 6.379], [1.817, 6.752, 6.415], [8.934, 8.699, 5.4], [8.553, 0.399, 12.425], [0.764, 1.866, 23.09], [4.78, 5.115, 19.336], [3.358, 3.617, 22.005], [-0.092, 9.009, 19.473], [8.607, 7.117, 21.982], [3.46, 3.654, 19.9], [2.242, 5.365, 21.71], [6.905, 10.656, 16.092], [7.487, 5.368, 21.697], [5.5, 0.381, 14.457], [4.729, 3.621, 23.478], [7.171, 10.611, 23.515], [6.023, 1.865, 23.101], [8.678, 10.521, 19.82], [3.359, 7.118, 22.002], [9.871, 5.79, 15.573], [8.605, 10.616, 21.981], [1.916, 3.614, 23.526], [6.676, 8.614, 18.435], [1.566, 9.705, 16.788], [2.176, 9.576, 12.942], [6.024, 5.366, 23.098], [9.973, 3.616, 23.457], [0.768, 5.364, 23.092], [3.89, 9.226, 17.623], [6.872, 3.646, 16.386], [8.981, 7.282, 19.733], [4.768, 1.873, 21.52], [4.769, 8.867, 21.518], [7.172, 7.117, 23.513], [1.914, 7.117, 23.519], [3.601, 10.538, 19.977], [7.488, 8.866, 21.694], [10.016, 1.87, 21.5], [8.642, 6.401, 13.622], [8.797, 3.544, 19.899], [10.016, 8.87, 21.502], [3.63, 10.754, 15.375], [3.271, 1.348, 17.651], [6.025, 8.864, 23.097], [7.553, 10.507, 18.027], [7.172, 3.618, 23.515], [0.768, 8.868, 23.09], [4.068, 7.129, 19.588], [3.357, 10.62, 22.001], [4.728, 10.62, 23.473], [8.213, 7.082, 16.165], [1.913, 10.617, 23.522], [4.287, 1.845, 19.31], [8.946, 5.213, 17.711], [7.593, 3.761, 18.271], [8.534, 1.883, 17.828], [9.974, 7.118, 23.456], [4.728, 7.118, 23.478], [0.805, 3.219, 18.878], [4.892, 9.097, 19.38], [6.656, 5.638, 18.822], [3.306, 5.818, 11.289], [0.836, 6.101, 14.161], [7.881, 7.004, 18.105], [8.605, 3.617, 21.982], [10.122, 1.844, 19.383], [2.24, 1.869, 21.707], [10.016, 5.365, 21.504], [5.868, 0.49, 18.956], [2.243, 8.87, 21.709], [4.766, 5.371, 21.519], [3.126, 4.344, 14.993], [9.972, 10.622, 23.455], [7.487, 1.866, 21.704], [1.158, 7.519, 19.239], [5.097, 4.377, 15.714], [7.473, 0.862, 13.57], [7.774, 5.185, 11.216], [5.781, 3.256, 19.012], [5.066, 2.459, 14.689], [10.291, 8.447, 15.19], [0.792, 10.738, 19.411], [4.589, 7.355, 14.33], [0.165, 5.297, 19.177], [0.587, 8.059, 12.968], [9.671, 3.925, 15.201], [3.223, 7.265, 15.44], [2.472, 5.906, 14.567], [7.87, 8.37, 14.398], [4.23, 5.224, 17.423], [8.482, 2.144, 15.373], [2.667, 7.16, 17.568], [9.323, 9.596, 12.978], [2.932, 2.354, 14.045], [3.4, 6.602, 13.123], [9.488, 9.299, 17.556]]}, "notes_on_the_results": {"known_limit": "Where our DFT code holds a lanthanide's 4f shell in the core, it uses pslibrary's PAW files with an added f projector. That projector was set by agreement with VASP, so a repeat in VASP isn't wholly independent. "}, "run_times": ["melt and quench of 2 cells with the learned potential PET-MAD, 64 runs (164 atoms): 2,030 to 4,439 s each on 4 vCPUs (AMD EPYC, Intel Xeon).", "r²SCAN relaxation in our DFT code, 128 runs (164 atoms): 111 to 1,265 s each on 16 vCPUs (AMD EPYC, Intel Xeon).", "HSE06 single point in our DFT code, 4 runs (164 atoms): 467 to 897 s each on 16 vCPUs (AMD EPYC, Intel Xeon)."]}